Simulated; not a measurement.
{"formula": "TiRhPdSn", "space_group": "I-4m2", "property": "magnetic moments under pressure", "method": {"name": "r²SCAN, from cells of slightly less and more volume with the shape and atoms relaxed, at 0 K", "program": "dft", "known_error": "In our tests of r²SCAN on three strongly magnetic metals, the net moment's fall with pressure was within 12% of the measured one in two of them, but three times too small in YFe₂, and in 29 crystals whose d ln m/d ln V was 1 or more, another meta-GGA found no magnetic order in half, and typically differed by a factor of two in the rest."}, "notes": ["The values leave out spin–orbit coupling.", "The remaining notes are on the crystal's structure and ground state.", "r²SCAN can give a metal moments that are too large, or that the real one lacks, and can choose the wrong order."], "structure": {"cell": {"a": 4.141, "c": 7.454}, "sites": [["Ti", "2a", 0, 0, 0], ["Rh", "2c", 0, 0.5, 0.25], ["Pd", "2d", 0, 0.5, 0.75], ["Sn", "2b", 0, 0, 0.5]], "relaxed_in": "r²SCAN", "starting_structure": "a calculated one from the Alexandria database"}, "values": {"log_moment_slope_with_log_volume": 0.66, "hydrostatic_bulk_modulus_GPa": 177}, "ground_state": {"method": "r²SCAN", "program": "dft", "energy_above_hull_meV_per_atom": 46, "magnetic_order": "ferromagnetic"}, "notes_on_the_results": {"notes": ["With 2% less and more volume (steps of 0.02 in ln V), and the shape and atoms relaxed, in the same magnetic order, the pressure changes by +3.71 and −3.37 GPa, which is a bulk modulus of 177 GPa. Each 1% of volume changes a by 0.39% and c by 0.21%.", "The integral of the spin density's size, which is 0.24 μB per atom, changes by −1.38% when squeezed and by +1.25% when stretched, so d ln m/d ln V is 0.66. The net moment changes by −0.011 and +0.010 μB per formula unit."]}, "run_times": {"this_property": ["r²SCAN relaxation in a fixed cell, 7 runs (4 atoms, 3,456 k-points, spin-polarised, 1 step): 13 to 24 s each on 16 vCPUs, summing to 1.9 min."]}}